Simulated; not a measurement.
{"material": "VNi₂ on diamond(001)", "family": "contacts to diamond", "design": {"semiconductor": "diamond", "face": "(001)", "contact": "VNi2", "termination": null}, "name": "VNi₂ on diamond(001)", "semiconductor": "diamond", "semiconductor_face": "(001)", "contact": "VNi2", "contact_structure": "relaxed from COD 1523674", "contact_space_group": "Immm", "spin": "none, so any magnetic order is left out", "terminating_element": null, "segregated_element": null, "method": "Periodic cells of alternating semiconductor and contact, each with two interfaces and its own orientation of the contact, which takes the strain. The learned potential PET-MAD chose each cell's endings and arrangement. Our DFT code then relaxed all but the semiconductor's middle in r²SCAN (PAW, 480 eV). A barrier joins r²SCAN's Fermi level to the bulk's HSE06 band edges through the electrostatic potential in that middle, with spin–orbit coupling in the valence edge. It and the interface energy are means of the cell's two interfaces. The interface energy is against the bulk semiconductor and the strained contact, whose strain energy is the learned potential's, at the chemical potentials given, and against the pure element for any added atoms. A relaxation has settled once its forces are under 0.12 eV/Å and the next step promises under 0.03 eV, or once they are under 0.35 eV/Å and two steps have gained under 0.03 eV.", "check_against_measurements": {"summary": "This method failed its comparison with measurements on such contacts. Against published hole barriers of 38 contacts on bare or terminated diamond, it was 0.62 eV off (root mean square), and 0.31 eV too high on average. The difference between two contacts or terminations was 0.66 eV off, which ties with the 0.67 eV of predicting none. Compounds and interface energies are unchecked. That comparison came before terminated faces were made to keep their order, and a rerun of most of those cases was no better. The calculated gap is 5.30 eV, against a measured 5.47 (as quoted by Baumann and Nemanich, Journal of Applied Physics 83, 2072, 1998). So these values are this method's, and aren't known to be a real contact's.", "properties": {}}, "notes": ["every interface is clean and at 0 K; the search lets the outer 3 to 4 Å of each crystal mix, which for a reactive metal can take up most or all of the contact, as that may be only 11 Å thick", "the search is short and can miss the lowest arrangement, and the barriers have no image lowering or band bending", "the k-mesh is shifted to leave out the zone's centre, so states at a band's very edge aren't sampled; a negative barrier means that the Fermi level lies in the band, and its size is rough", "VASP supplied the band edges' small steps from the k-mesh to the true extrema, and the spin–orbit shift"], "electron_barrier_eV": 4.44, "hole_barrier_eV": 0.86, "hse06_band_gap_eV": 5.3, "interface_energy_J_per_m2": 3.24, "values_are": "means over the cells", "cells_without_a_result": 0, "barrier_standard_error_eV": 0.1, "barrier_standard_error_is": "from the 0.14 eV by which such a contact's cells usually scatter", "chemical_potentials_against_the_elements_eV": {"C": 0.0, "V": -0.34, "Ni": -0.17}, "cells": [{"contact_face": "(103)", "contact_strains_percent": [0.8, 0.4], "area_angstrom2": 38.0, "formula": "C120Ni32V16", "electron_barrier_eV": 4.42, "hole_barrier_eV": 0.88, "interface_energy_J_per_m2": 3.13, "k_mesh": [6, 4, 1], "largest_force_eV_per_angstrom": 0.326, "relaxation_settled": true, "thickest_mixed_layer_angstrom": 0.0, "contact_atoms": 48, "contact_atoms_over_3.6_angstrom_from_the_semiconductors": 24, "structure_from_the_learned_potential": {"lattice_angstrom": [[2.518, 5.035, 0.0], [-5.035, 5.035, 0.0], [1.172, 2.434, 32.319]], "species": ["V", "V", "Ni", "Ni", "Ni", "Ni", "V", "V", "Ni", "Ni", "Ni", "Ni", "C", "C", "C", "C", "C", "C", "C", "C", "C", "C", "C", "C", "C", "C", "C", "C", "C", "C", "C", "C", "C", "C", "C", "C", "C", "C", "C", "C", "C", "C", "C", "C", "C", "C", "C", "C", "C", "C", "C", "C", "C", "C", "C", "C", "C", "C", "C", "C", "C", "C", "C", "C", "C", "C", "C", "C", "C", "C", "C", "C", "C", "C", "C", "C", "C", "C", "C", "C", "C", "C", "C", "C", "C", "C", "C", "C", "C", "C", "C", "C", "C", "C", "C", "C", "C", "C", "C", "C", "C", "C", "C", "C", "C", "C", "C", "C", "C", "C", "C", "C", "C", "C", "C", "C", "C", "C", "C", "C", "C", "C", "C", "C", "C", "C", "C", "C", "C", "C", "C", "C", "Ni", "Ni", "Ni", "Ni", "V", "V", "Ni", "Ni", "Ni", "Ni", "V", "V", "Ni", "Ni", "V", "V", "Ni", "Ni", "Ni", "Ni", "V", "V", "Ni", "Ni", "Ni", "Ni", "V", "V", "Ni", "Ni", "Ni", "Ni", "V", "V", "Ni", "Ni"], "cartesian_positions_angstrom": [[-2.487, 2.543, -11.357], [-5.005, 5.06, -11.357], [0.017, 5.056, -11.292], [-2.501, 7.574, -11.292], [-2.514, 5.035, -11.29], [0.004, 2.517, -11.29], [-1.275, 6.255, -9.566], [1.243, 3.737, -9.566], [-1.223, 3.736, -9.476], [-1.256, 1.283, -9.477], [-3.774, 3.801, -9.476], [-3.74, 6.256, -9.477], [-1.255, 2.514, -7.996], [-3.77, 5.034, -7.999], [-1.266, 7.536, -7.986], [1.254, 5.02, -7.987], [1.257, 2.523, -7.976], [-1.26, 5.037, -7.979], [-2.52, 2.525, -7.136], [0.002, -0.008, -7.136], [-0.001, 2.505, -7.127], [-2.517, 5.022, -7.13], [0.0, 5.032, -7.128], [-2.519, 7.553, -7.124], [0.005, 3.775, -6.221], [0.008, 6.293, -6.225], [-0.003, 1.248, -6.217], [-2.517, 6.29, -6.218], [-2.513, 8.804, -6.216], [-2.511, 3.769, -6.218], [-3.774, 6.29, -5.336], [-1.251, 6.297, -5.336], [1.26, 6.293, -5.336], [-1.257, 8.808, -5.344], [1.258, 3.771, -5.338], [-1.25, 3.779, -5.335], [-1.256, 2.518, -4.451], [-1.258, 5.04, -4.445], [1.258, 5.03, -4.45], [1.26, 2.515, -4.448], [-3.774, 5.028, -4.452], [-1.262, 7.552, -4.454], [0.0, 0.0, -3.561], [0.0, 2.518, -3.561], [0.0, 5.036, -3.561], [0.0, 7.553, -3.561], [-2.518, 5.036, -3.561], [-2.518, 7.553, -3.561], [0.0, 1.259, -2.67], [0.0, 3.777, -2.67], [0.0, 6.294, -2.67], [-2.518, 3.777, -2.67], [-2.518, 6.294, -2.67], [-2.518, 8.812, -2.67], [-1.259, 8.812, -1.78], [-3.777, 6.294, -1.78], [1.259, 3.777, -1.78], [-1.259, 1.259, -1.78], [-1.259, 3.777, -1.78], [-1.259, 6.294, -1.78], [-3.777, 5.036, -0.89], [-3.777, 7.553, -0.89], [1.259, 5.036, -0.89], [-1.259, 2.518, -0.89], [-1.259, 5.036, -0.89], [-1.259, 7.553, -0.89], [0.0, 7.553, 0.0], [-2.518, 5.036, 0.0], [-2.518, 7.553, 0.0], [0.0, 0.0, 0.0], [0.0, 2.518, 0.0], [0.0, 5.036, 0.0], [-2.518, 3.777, 0.89], [-2.518, 6.294, 0.89], [-2.518, 8.812, 0.89], [0.0, 1.259, 0.89], [0.0, 3.777, 0.89], [0.0, 6.294, 0.89], [-1.259, 1.259, 1.78], [-1.259, 3.777, 1.78], [-1.259, 6.294, 1.78], [-1.259, 8.812, 1.78], [-3.777, 6.294, 1.78], [1.259, 3.777, 1.78], [-1.259, 2.518, 2.67], [-1.259, 5.036, 2.67], [-1.259, 7.553, 2.67], [-3.777, 5.036, 2.67], [-3.777, 7.553, 2.67], [1.259, 5.036, 2.67], [0.0, 0.0, 3.561], [0.0, 2.518, 3.561], [0.0, 5.036, 3.561], [-2.518, 2.518, 3.561], [-2.518, 5.036, 3.561], [-2.518, 7.553, 3.561], [-0.006, 6.296, 4.445], [0.001, 1.26, 4.445], [-2.526, 8.81, 4.45], [-2.52, 6.295, 4.453], [-2.524, 3.776, 4.453], [-0.007, 3.775, 4.45], [1.252, 3.777, 5.341], [1.256, 6.285, 5.331], [-1.263, 3.776, 5.343], [-1.259, 6.297, 5.338], [-1.268, 8.816, 5.345], [-3.78, 6.302, 5.338], [1.251, 2.52, 6.23], [1.252, 5.033, 6.236], [-1.26, 2.509, 6.23], [-1.264, 5.04, 6.227], [-1.269, 7.554, 6.233], [-3.772, 5.045, 6.234], [-2.53, 7.558, 7.117], [-0.002, 2.532, 7.121], [-0.01, 5.044, 7.117], [-2.514, 5.032, 7.119], [2.517, 5.043, 7.116], [-0.005, 7.559, 7.119], [-2.523, 6.296, 8.024], [-0.002, 3.79, 8.032], [-2.525, 8.826, 8.031], [-0.005, 6.307, 8.036], [-2.523, 3.777, 8.047], [-0.007, 1.264, 8.038], [-1.264, 6.293, 8.88], [1.257, 3.777, 8.882], [-1.255, 3.791, 8.89], [-3.776, 6.31, 8.887], [1.248, 6.301, 8.903], [-1.273, 8.817, 8.902], [-1.301, 7.592, 10.381], [1.217, 5.075, 10.381], [-1.266, 2.493, 10.384], [-3.783, 5.01, 10.383], [-1.249, 5.075, 10.468], [1.268, 2.558, 10.468], [-0.007, 6.292, 12.194], [-2.525, 8.81, 12.194], [-0.02, 3.754, 12.199], [-2.538, 6.271, 12.199], [-2.551, 3.75, 12.261], [-0.033, 1.232, 12.261], [-1.29, 5.004, 13.955], [1.228, 2.486, 13.955], [-1.281, 7.533, 13.973], [1.237, 5.016, 13.973], [-1.276, 2.502, 13.984], [-3.794, 5.02, 13.984], [-2.559, 3.736, 15.73], [-0.041, 1.219, 15.73], [-2.551, 6.263, 15.727], [-0.034, 3.745, 15.727], [-0.036, 6.26, 15.739], [-2.554, 8.778, 15.739], [-1.314, 7.5, 17.486], [1.204, 4.982, 17.486], [-3.834, 4.981, 17.499], [-1.316, 2.463, 17.499], [-1.309, 4.988, 17.495], [1.209, 2.471, 17.495], [-2.592, 6.222, 19.241], [-0.075, 3.704, 19.241], [-2.586, 8.746, 19.252], [-0.068, 6.228, 19.252], [-2.578, 3.72, 19.271], [-0.06, 1.203, 19.271]]}, "structure_relaxed_in_r2scan": {"lattice_angstrom": [[2.518, 5.035, 0.0], [-5.035, 5.035, 0.0], [1.223, 2.52, 32.314]], "species": ["V", "V", "Ni", "Ni", "Ni", "Ni", "V", "V", "Ni", "Ni", "Ni", "Ni", "C", "C", "C", "C", "C", "C", "C", "C", "C", "C", "C", "C", "C", "C", "C", "C", "C", "C", "C", "C", "C", "C", "C", "C", "C", "C", "C", "C", "C", "C", "C", "C", "C", "C", "C", "C", "C", "C", "C", "C", "C", "C", "C", "C", "C", "C", "C", "C", "C", "C", "C", "C", "C", "C", "C", "C", "C", "C", "C", "C", "C", "C", "C", "C", "C", "C", "C", "C", "C", "C", "C", "C", "C", "C", "C", "C", "C", "C", "C", "C", "C", "C", "C", "C", "C", "C", "C", "C", "C", "C", "C", "C", "C", "C", "C", "C", "C", "C", "C", "C", "C", "C", "C", "C", "C", "C", "C", "C", "C", "C", "C", "C", "C", "C", "C", "C", "C", "C", "C", "C", "Ni", "Ni", "Ni", "Ni", "V", "V", "Ni", "Ni", "Ni", "Ni", "V", "V", "Ni", "Ni", "V", "V", "Ni", "Ni", "Ni", "Ni", "V", "V", "Ni", "Ni", "Ni", "Ni", "V", "V", "Ni", "Ni", "Ni", "Ni", "V", "V", "Ni", "Ni"], "cartesian_positions_angstrom": [[-2.474, 2.543, -11.339], [-4.992, 5.061, -11.339], [0.014, 5.072, -11.319], [-2.504, 7.59, -11.319], [-2.492, 5.019, -11.306], [0.026, 2.501, -11.307], [-1.265, 6.264, -9.58], [1.253, 3.746, -9.58], [-1.173, 3.725, -9.482], [-1.248, 1.303, -9.496], [-3.766, 3.82, -9.496], [-3.691, 6.242, -9.482], [-1.254, 2.518, -7.994], [-3.775, 5.035, -7.994], [-1.271, 7.53, -7.987], [1.247, 5.012, -7.988], [1.257, 2.541, -7.977], [-1.262, 5.059, -7.976], [-2.522, 2.522, -7.152], [-0.006, 0.007, -7.149], [0.002, 2.511, -7.14], [-2.518, 5.032, -7.141], [-0.003, 5.041, -7.133], [-2.521, 7.554, -7.132], [0.002, 3.778, -6.23], [-0.001, 6.301, -6.226], [-0.002, 1.256, -6.228], [-2.517, 6.295, -6.225], [-2.516, 8.817, -6.226], [-2.518, 3.774, -6.232], [-3.778, 6.296, -5.347], [-1.259, 6.294, -5.344], [1.258, 6.299, -5.343], [-1.255, 8.816, -5.34], [1.259, 3.776, -5.342], [-1.258, 3.78, -5.347], [-1.26, 2.523, -4.451], [-1.259, 5.037, -4.451], [1.259, 5.038, -4.452], [1.259, 2.516, -4.45], [-3.777, 5.042, -4.45], [-1.259, 7.553, -4.451], [0.0, 0.0, -3.561], [0.0, 2.518, -3.561], [0.0, 5.036, -3.561], [0.0, 7.553, -3.561], [-2.518, 5.036, -3.561], [-2.518, 7.553, -3.561], [0.0, 1.259, -2.67], [0.0, 3.777, -2.67], [0.0, 6.294, -2.67], [-2.518, 3.777, -2.67], [-2.518, 6.294, -2.67], [-2.518, 8.812, -2.67], [-1.259, 8.812, -1.78], [-3.777, 6.294, -1.78], [1.259, 3.777, -1.78], [-1.259, 1.259, -1.78], [-1.259, 3.777, -1.78], [-1.259, 6.294, -1.78], [-3.777, 5.036, -0.89], [-3.777, 7.553, -0.89], [1.259, 5.036, -0.89], [-1.259, 2.518, -0.89], [-1.259, 5.036, -0.89], [-1.259, 7.553, -0.89], [0.0, 7.553, 0.0], [-2.518, 5.036, 0.0], [-2.518, 7.553, 0.0], [0.0, 0.0, 0.0], [0.0, 2.518, 0.0], [0.0, 5.036, 0.0], [-2.518, 3.777, 0.89], [-2.518, 6.294, 0.89], [-2.518, 8.812, 0.89], [0.0, 1.259, 0.89], [0.0, 3.777, 0.89], [0.0, 6.294, 0.89], [-1.259, 1.259, 1.78], [-1.259, 3.777, 1.78], [-1.259, 6.294, 1.78], [-1.259, 8.812, 1.78], [-3.777, 6.294, 1.78], [1.259, 3.777, 1.78], [-1.259, 2.518, 2.67], [-1.259, 5.036, 2.67], [-1.259, 7.553, 2.67], [-3.777, 5.036, 2.67], [-3.777, 7.553, 2.67], [1.259, 5.036, 2.67], [0.0, 0.0, 3.561], [0.0, 2.518, 3.561], [0.0, 5.036, 3.561], [-2.518, 2.518, 3.561], [-2.518, 5.036, 3.561], [-2.518, 7.553, 3.561], [-0.003, 6.294, 4.453], [-0.003, 1.258, 4.448], [-2.526, 8.812, 4.451], [-2.524, 6.294, 4.451], [-2.531, 3.776, 4.453], [-0.002, 3.777, 4.45], [1.253, 3.774, 5.344], [1.258, 6.296, 5.34], [-1.264, 3.774, 5.335], [-1.265, 6.295, 5.34], [-1.271, 8.809, 5.347], [-3.782, 6.293, 5.341], [1.255, 2.514, 6.236], [1.258, 5.037, 6.233], [-1.264, 2.519, 6.234], [-1.26, 5.033, 6.23], [-1.262, 7.55, 6.24], [-3.78, 5.035, 6.236], [-2.522, 7.552, 7.121], [-0.005, 2.526, 7.119], [-0.002, 5.041, 7.114], [-2.518, 5.03, 7.117], [2.515, 5.042, 7.121], [-0.001, 7.559, 7.123], [-2.518, 6.29, 8.025], [0.0, 3.785, 8.027], [-2.518, 8.819, 8.031], [-0.0, 6.302, 8.034], [-2.516, 3.773, 8.044], [0.005, 1.261, 8.036], [-1.258, 6.276, 8.868], [1.261, 3.759, 8.868], [-1.25, 3.805, 8.88], [-3.768, 6.322, 8.879], [1.258, 6.3, 8.885], [-1.265, 8.817, 8.887], [-1.347, 7.61, 10.373], [1.171, 5.092, 10.373], [-1.272, 2.478, 10.388], [-3.79, 4.996, 10.388], [-1.257, 5.07, 10.471], [1.26, 2.552, 10.471], [-0.031, 6.312, 12.198], [-2.548, 8.83, 12.198], [-0.019, 3.742, 12.211], [-2.536, 6.259, 12.211], [-2.566, 3.752, 12.231], [-0.049, 1.234, 12.231], [-1.293, 5.018, 13.949], [1.224, 2.5, 13.948], [-1.298, 7.541, 13.974], [1.219, 5.024, 13.974], [-1.28, 2.52, 13.982], [-3.798, 5.038, 13.982], [-2.549, 3.765, 15.716], [-0.031, 1.247, 15.716], [-2.541, 6.294, 15.728], [-0.023, 3.776, 15.728], [-0.022, 6.294, 15.731], [-2.539, 8.812, 15.73], [-1.28, 7.553, 17.476], [1.238, 5.036, 17.476], [-3.796, 5.036, 17.478], [-1.278, 2.518, 17.478], [-1.27, 5.048, 17.49], [1.248, 2.53, 17.49], [-2.538, 6.293, 19.224], [-0.02, 3.775, 19.224], [-2.52, 8.825, 19.232], [-0.002, 6.307, 19.232], [-2.525, 3.796, 19.257], [-0.007, 1.278, 19.257]]}}, {"contact_face": "(010)", "contact_strains_percent": [0.7, 0.2], "area_angstrom2": 38.0, "formula": "C120Ni32V16", "electron_barrier_eV": 4.46, "hole_barrier_eV": 0.84, "interface_energy_J_per_m2": 3.35, "k_mesh": [6, 4, 1], "largest_force_eV_per_angstrom": 0.246, "relaxation_settled": true, "thickest_mixed_layer_angstrom": 0.0, "contact_atoms": 48, "contact_atoms_over_3.6_angstrom_from_the_semiconductors": 24, "structure_from_the_learned_potential": {"lattice_angstrom": [[5.035, 0.0, 0.0], [0.0, 7.553, 0.0], [-0.012, 3.781, 32.259]], "species": ["V", "V", "Ni", "Ni", "Ni", "Ni", "V", "V", "Ni", "Ni", "Ni", "Ni", "C", "C", "C", "C", "C", "C", "C", "C", "C", "C", "C", "C", "C", "C", "C", "C", "C", "C", "C", "C", "C", "C", "C", "C", "C", "C", "C", "C", "C", "C", "C", "C", "C", "C", "C", "C", "C", "C", "C", "C", "C", "C", "C", "C", "C", "C", "C", "C", "C", "C", "C", "C", "C", "C", "C", "C", "C", "C", "C", "C", "C", "C", "C", "C", "C", "C", "C", "C", "C", "C", "C", "C", "C", "C", "C", "C", "C", "C", "C", "C", "C", "C", "C", "C", "C", "C", "C", "C", "C", "C", "C", "C", "C", "C", "C", "C", "C", "C", "C", "C", "C", "C", "C", "C", "C", "C", "C", "C", "C", "C", "C", "C", "C", "C", "C", "C", "C", "C", "C", "C", "Ni", "Ni", "Ni", "Ni", "V", "V", "Ni", "Ni", "Ni", "Ni", "V", "V", "V", "V", "Ni", "Ni", "Ni", "Ni", "V", "V", "Ni", "Ni", "Ni", "Ni", "V", "V", "Ni", "Ni", "Ni", "Ni", "V", "V", "Ni", "Ni", "Ni", "Ni"], "cartesian_positions_angstrom": [[1.264, 2.511, -12.214], [3.782, 2.511, -12.214], [3.783, 4.987, -12.19], [1.265, 4.987, -12.19], [3.782, 0.036, -12.19], [1.264, 0.036, -12.19], [2.532, 6.288, -10.534], [0.014, 6.288, -10.534], [2.521, 3.85, -10.318], [5.036, 1.174, -10.316], [5.039, 3.85, -10.317], [2.519, 1.174, -10.316], [1.262, 3.779, -8.881], [3.78, 3.78, -8.881], [3.777, 1.251, -8.879], [1.259, 1.25, -8.882], [1.258, 6.291, -8.856], [3.777, 6.292, -8.857], [3.786, 2.517, -8.034], [1.26, 2.514, -8.035], [1.264, 5.033, -8.014], [1.264, 7.55, -8.014], [3.778, 7.549, -8.013], [3.782, 5.034, -8.014], [2.522, 2.513, -7.115], [2.523, 5.027, -7.1], [5.04, 2.516, -7.119], [0.003, -0.001, -7.103], [5.041, 5.028, -7.106], [2.521, -0.0, -7.098], [2.521, 6.29, -6.218], [5.037, 3.768, -6.225], [2.519, 1.255, -6.222], [-0.0, 6.288, -6.224], [5.039, 1.262, -6.224], [2.522, 3.769, -6.224], [3.78, 6.293, -5.332], [1.264, 1.261, -5.332], [1.264, 3.771, -5.336], [1.258, 6.293, -5.333], [3.778, 3.773, -5.334], [3.776, 1.261, -5.336], [1.261, 2.517, -4.449], [3.779, 5.032, -4.446], [1.256, 7.554, -4.449], [1.258, 5.032, -4.45], [3.773, 2.516, -4.446], [3.78, 7.555, -4.448], [2.518, 0.0, -3.561], [2.518, 2.518, -3.561], [2.518, 5.036, -3.561], [0.0, 0.0, -3.561], [0.0, 2.518, -3.561], [0.0, 5.036, -3.561], [2.518, 1.259, -2.67], [2.518, 3.777, -2.67], [2.518, 6.294, -2.67], [0.0, 1.259, -2.67], [0.0, 3.777, -2.67], [5.036, 6.294, -2.67], [3.777, 6.294, -1.78], [3.777, 1.259, -1.78], [3.777, 3.777, -1.78], [1.259, 6.294, -1.78], [1.259, 1.259, -1.78], [1.259, 3.777, -1.78], [3.777, 7.553, -0.89], [3.777, 2.518, -0.89], [3.777, 5.036, -0.89], [1.259, 7.553, -0.89], [1.259, 2.518, -0.89], [1.259, 5.036, -0.89], [0.0, 5.036, 0.0], [0.0, 0.0, 0.0], [0.0, 2.518, 0.0], [2.518, 5.036, 0.0], [2.518, 0.0, 0.0], [2.518, 2.518, 0.0], [0.0, 6.294, 0.89], [0.0, 1.259, 0.89], [0.0, 3.777, 0.89], [2.518, 6.294, 0.89], [2.518, 1.259, 0.89], [2.518, 3.777, 0.89], [1.259, 3.777, 1.78], [1.259, 6.294, 1.78], [1.259, 1.259, 1.78], [3.777, 3.777, 1.78], [3.777, 6.294, 1.78], [3.777, 1.259, 1.78], [1.259, 5.036, 2.67], [1.259, 7.553, 2.67], [1.259, 2.518, 2.67], [3.777, 5.036, 2.67], [3.777, 7.553, 2.67], [3.777, 2.518, 2.67], [2.518, 2.518, 3.561], [2.518, 5.036, 3.561], [2.518, 0.0, 3.561], [5.036, 2.518, 3.561], [5.036, 5.036, 3.561], [5.036, 0.0, 3.561], [5.031, 3.777, 4.449], [2.514, 1.262, 4.443], [2.511, 6.298, 4.44], [-0.002, 6.293, 4.445], [2.515, 3.769, 4.449], [5.032, 1.26, 4.451], [1.255, 3.775, 5.338], [3.772, 6.293, 5.33], [3.774, 1.261, 5.337], [1.258, 6.292, 5.331], [3.773, 3.774, 5.344], [1.253, 1.261, 5.334], [1.253, 7.558, 6.217], [3.775, 7.553, 6.219], [3.769, 2.513, 6.236], [3.772, 5.033, 6.215], [1.256, 2.518, 6.228], [1.256, 5.035, 6.215], [5.032, 7.55, 7.132], [2.513, 7.552, 7.131], [5.032, 5.044, 7.119], [2.515, 5.039, 7.125], [2.51, 2.519, 7.149], [5.034, 2.514, 7.146], [2.513, 6.293, 7.97], [5.031, 6.291, 7.971], [2.514, 1.254, 7.994], [5.031, 1.252, 7.993], [5.032, 3.787, 7.986], [2.515, 3.784, 7.992], [1.254, 1.178, 9.433], [3.772, 1.178, 9.434], [3.775, 3.856, 9.431], [1.256, 3.856, 9.431], [1.26, 6.291, 9.645], [3.777, 6.291, 9.646], [5.032, 0.041, 11.303], [2.514, 0.041, 11.303], [2.514, 4.992, 11.304], [5.032, 4.992, 11.304], [2.514, 2.516, 11.325], [5.032, 2.516, 11.325], [3.773, 6.293, 13.068], [1.255, 6.293, 13.068], [3.772, 3.773, 13.066], [1.254, 3.773, 13.066], [3.771, 1.26, 13.066], [1.254, 1.26, 13.066], [2.513, 2.516, 14.82], [5.031, 2.516, 14.82], [2.513, 0.006, 14.809], [5.03, 0.006, 14.809], [2.512, 5.026, 14.81], [5.03, 5.026, 14.81], [1.254, 6.292, 16.551], [3.771, 6.292, 16.551], [1.253, 3.783, 16.562], [3.771, 3.783, 16.562], [1.252, 1.25, 16.563], [3.77, 1.25, 16.563], [5.029, 2.515, 18.303], [2.512, 2.515, 18.303], [5.029, -0.004, 18.305], [2.511, -0.004, 18.305], [5.028, 5.036, 18.306], [2.51, 5.036, 18.306]]}, "structure_relaxed_in_r2scan": {"lattice_angstrom": [[5.035, 0.0, 0.0], [0.0, 7.553, 0.0], [-0.014, 3.78, 32.373]], "species": ["V", "V", "Ni", "Ni", "Ni", "Ni", "V", "V", "Ni", "Ni", "Ni", "Ni", "C", "C", "C", "C", "C", "C", "C", "C", "C", "C", "C", "C", "C", "C", "C", "C", "C", "C", "C", "C", "C", "C", "C", "C", "C", "C", "C", "C", "C", "C", "C", "C", "C", "C", "C", "C", "C", "C", "C", "C", "C", "C", "C", "C", "C", "C", "C", "C", "C", "C", "C", "C", "C", "C", "C", "C", "C", "C", "C", "C", "C", "C", "C", "C", "C", "C", "C", "C", "C", "C", "C", "C", "C", "C", "C", "C", "C", "C", "C", "C", "C", "C", "C", "C", "C", "C", "C", "C", "C", "C", "C", "C", "C", "C", "C", "C", "C", "C", "C", "C", "C", "C", "C", "C", "C", "C", "C", "C", "C", "C", "C", "C", "C", "C", "C", "C", "C", "C", "C", "C", "Ni", "Ni", "Ni", "Ni", "V", "V", "Ni", "Ni", "Ni", "Ni", "V", "V", "V", "V", "Ni", "Ni", "Ni", "Ni", "V", "V", "Ni", "Ni", "Ni", "Ni", "V", "V", "Ni", "Ni", "Ni", "Ni", "V", "V", "Ni", "Ni", "Ni", "Ni"], "cartesian_positions_angstrom": [[1.272, 2.515, -12.235], [3.79, 2.515, -12.235], [3.802, 4.997, -12.23], [1.284, 4.997, -12.23], [3.802, 0.032, -12.229], [1.284, 0.032, -12.229], [2.574, 6.291, -10.58], [0.056, 6.291, -10.578], [2.522, 3.86, -10.334], [5.04, 1.172, -10.335], [5.04, 3.86, -10.334], [2.522, 1.171, -10.334], [1.259, 3.775, -8.883], [3.777, 3.778, -8.884], [3.778, 1.258, -8.884], [1.26, 1.256, -8.885], [1.233, 6.297, -8.863], [3.756, 6.292, -8.863], [3.782, 2.518, -8.044], [1.265, 2.514, -8.043], [1.257, 5.04, -8.03], [1.254, 7.55, -8.023], [3.774, 7.548, -8.028], [3.776, 5.038, -8.025], [2.523, 2.518, -7.125], [2.514, 5.03, -7.116], [5.041, 2.518, -7.126], [-0.006, -0.005, -7.111], [5.035, 5.031, -7.113], [2.515, -0.003, -7.114], [2.515, 6.289, -6.229], [5.037, 3.774, -6.231], [2.519, 1.257, -6.238], [-0.001, 6.289, -6.225], [5.034, 1.258, -6.238], [2.518, 3.775, -6.232], [3.773, 6.292, -5.336], [1.258, 1.259, -5.347], [1.26, 3.769, -5.337], [1.258, 6.296, -5.334], [3.777, 3.774, -5.34], [3.777, 1.259, -5.342], [1.259, 2.51, -4.449], [3.777, 5.033, -4.45], [1.259, 7.558, -4.449], [1.259, 5.033, -4.452], [3.777, 2.517, -4.451], [3.776, 7.553, -4.451], [2.518, 0.0, -3.561], [2.518, 2.518, -3.561], [2.518, 5.036, -3.561], [0.0, 0.0, -3.561], [0.0, 2.518, -3.561], [0.0, 5.036, -3.561], [2.518, 1.259, -2.67], [2.518, 3.777, -2.67], [2.518, 6.294, -2.67], [0.0, 1.259, -2.67], [0.0, 3.777, -2.67], [5.036, 6.294, -2.67], [3.777, 6.294, -1.78], [3.777, 1.259, -1.78], [3.777, 3.777, -1.78], [1.259, 6.294, -1.78], [1.259, 1.259, -1.78], [1.259, 3.777, -1.78], [3.777, 7.553, -0.89], [3.777, 2.518, -0.89], [3.777, 5.036, -0.89], [1.259, 7.553, -0.89], [1.259, 2.518, -0.89], [1.259, 5.036, -0.89], [0.0, 5.036, 0.0], [0.0, 0.0, 0.0], [0.0, 2.518, 0.0], [2.518, 5.036, 0.0], [2.518, 0.0, 0.0], [2.518, 2.518, 0.0], [0.0, 6.294, 0.89], [0.0, 1.259, 0.89], [0.0, 3.777, 0.89], [2.518, 6.294, 0.89], [2.518, 1.259, 0.89], [2.518, 3.777, 0.89], [1.259, 3.777, 1.78], [1.259, 6.294, 1.78], [1.259, 1.259, 1.78], [3.777, 3.777, 1.78], [3.777, 6.294, 1.78], [3.777, 1.259, 1.78], [1.259, 5.036, 2.67], [1.259, 7.553, 2.67], [1.259, 2.518, 2.67], [3.777, 5.036, 2.67], [3.777, 7.553, 2.67], [3.777, 2.518, 2.67], [2.518, 2.518, 3.561], [2.518, 5.036, 3.561], [2.518, 0.0, 3.561], [5.036, 2.518, 3.561], [5.036, 5.036, 3.561], [5.036, 0.0, 3.561], [5.036, 3.774, 4.45], [2.52, 1.26, 4.453], [2.523, 6.294, 4.451], [-0.0, 6.295, 4.448], [2.518, 3.776, 4.452], [5.035, 1.261, 4.451], [1.259, 3.778, 5.344], [3.78, 6.293, 5.344], [3.778, 1.257, 5.348], [1.26, 6.295, 5.338], [3.778, 3.78, 5.343], [1.259, 1.258, 5.344], [1.265, 7.553, 6.223], [3.781, 7.552, 6.228], [3.776, 2.52, 6.232], [3.782, 5.034, 6.229], [1.26, 2.518, 6.233], [1.264, 5.036, 6.223], [5.042, 7.554, 7.137], [2.521, 7.552, 7.138], [5.043, 5.038, 7.139], [2.521, 5.041, 7.138], [2.519, 2.518, 7.154], [5.035, 2.52, 7.15], [2.514, 6.297, 7.973], [5.031, 6.297, 7.972], [2.522, 1.259, 7.996], [5.039, 1.262, 7.994], [5.039, 3.776, 7.995], [2.522, 3.779, 7.994], [1.264, 1.175, 9.445], [3.782, 1.175, 9.446], [3.782, 3.862, 9.445], [1.264, 3.862, 9.445], [1.281, 6.294, 9.69], [3.799, 6.294, 9.69], [5.046, 0.035, 11.339], [2.528, 0.035, 11.339], [2.528, 5.001, 11.339], [5.046, 5.001, 11.339], [2.524, 2.518, 11.344], [5.042, 2.518, 11.343], [3.786, 6.294, 13.108], [1.268, 6.294, 13.108], [3.785, 3.779, 13.107], [1.268, 3.779, 13.107], [3.785, 1.256, 13.106], [1.268, 1.256, 13.106], [2.526, 2.518, 14.861], [5.044, 2.518, 14.861], [2.526, 0.009, 14.858], [5.044, 0.009, 14.858], [2.526, 5.026, 14.858], [5.044, 5.026, 14.858], [1.267, 6.294, 16.621], [3.785, 6.294, 16.621], [1.267, 3.786, 16.623], [3.785, 3.786, 16.623], [1.267, 1.25, 16.623], [3.785, 1.25, 16.623], [5.044, 2.518, 18.374], [2.526, 2.518, 18.374], [5.043, 0.003, 18.375], [2.525, 0.003, 18.375], [5.043, 5.032, 18.375], [2.525, 5.032, 18.375]]}}], "run_times": ["structure search with the learned potential PET-MAD, 7 runs (127 to 236 atoms): 625 to 1,441 s each on 16 vCPUs (AMD EPYC, Intel Xeon).", "r²SCAN relaxation in our DFT code, 2 runs (168 atoms): 359 to 439 s each on 16 vCPUs (AMD EPYC).", "r²SCAN single point in our DFT code (168 atoms): 798 s on 16 vCPUs (AMD EPYC).", "r²SCAN single point in our DFT code (168 atoms): 126 s on 16 vCPUs (AMD EPYC)."]}